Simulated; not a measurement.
{"formula": "Ca4Al6WO16", "space_group": "I-43m", "property": "relaxed structure and ground state", "method": {"name": "LAK", "program": "VASP 6.6.1", "in_general": "The crystal is relaxed with density functional theory in VASP, a plane-wave PAW code, using LAK, a meta-GGA functional, with spin. DFT starts from a learned potential's guess (PET-MAD or PET-OMat) where that lies near the starting structure, and from the starting structure too where the guess goes far. A few collinear magnetic orders are tried wherever a moment survives, and the relaxation keeps the starting symmetry unless such an order lowers it. All this is at 0 K, for perfectly ordered crystals, without zero-point energy, spin–orbit coupling, a Hubbard U or long-range dispersion forces. VASP gives the energies, forces and stresses, and our own optimiser moves the atoms and the cell, with the stress corrected for the finite cutoff."}, "structure": {"cell": {"a": 9.381}, "sites": [["Ca", "8c", 0.25, 0.25, 0.25], ["Al", "12d", 0.25, 0.5, 0], ["W", "2a", 0, 0, 0], ["O", "8c", 0.1096, 0.1096, 0.1096], ["O", "24g", 0.1541, 0.1541, 0.5418]], "relaxed_in": "LAK", "starting_structure": "a calculated one from the Materials Project", "before_relaxation": {"space_group": "I-43m", "cell": {"a": 9.46}, "sites": [["Ca", "8c", 0.249, 0.249, 0.249], ["Al", "12d", 0.25, 0.5, 0], ["W", "2a", 0, 0, 0], ["O", "8c", 0.1104, 0.1104, 0.1104], ["O", "24g", 0.1534, 0.1534, 0.5437]]}}, "values": {"volume_Å3_per_atom": 15.29, "density_g_per_cm3": 3.07, "formation_energy_eV_per_atom": -3.204, "band_gap_eV": 4.22, "least_direct_gap_eV": 4.22, "magnetic_order": "none"}, "notes_on_the_results": {"notes": ["Relaxed Ca₄Al₆WO₁₆: space group I-43m, 27 atoms in the primitive cell, 15.29 Å³ per atom, 3.07 g/cm³", "Neighbours: Ca has 7 O (1 at 2.28, 3 at 2.33 and 3 at 3.02 Å). Al has 4 O at 1.75 Å [AlO₄ tetrahedron, angles 105 to 118°]. W has 4 O at 1.78 Å [WO₄ tetrahedron]. O1 has 1 W at 1.78 Å and 1 Ca at 2.28 Å. O2 has 2 Al at 1.75 Å (143° apart) and 2 Ca at 2.33 and 3.02 Å. The shortest Ca–Al distance is 3.32 Å and Al–Al 3.32 Å.", "Formation energy: −3.204 eV per atom, from fcc Ca (space group Fm-3m), fcc Al (space group Fm-3m), bcc W (space group Im-3m) and O₂ molecules.", "Magnetism: no moments survive from a start with parallel spins.", "Band gap (LAK): 4.22 eV, direct, at Γ."]}, "run_times": {"this_calculation": ["The learned potential PET-MAD, first guess at the structure, which DFT may not use (27 atoms): 17 s on 4 vCPUs (AMD EPYC).", "VASP, LAK single point, 2 runs (27 atoms): 6.1 min (4×4×4 k-mesh) and 54 min (3×3×3 k-mesh, spin-polarised, light settings) on 4 vCPUs (AMD EPYC).", "The learned potential PET-OMat, finite-difference Hessian to precondition DFT's relaxation (27 atoms): 15 s on 4 vCPUs (AMD EPYC).", "VASP, LAK relaxation (27 atoms, 3×3×3 k-mesh, 3 steps): 4.6 min on 16 vCPUs (AMD EPYC).", "VASP, LAK single point with band energies (27 atoms, 3×3×3 k-mesh, bands at 24 k-points): 7.1 min on 16 vCPUs (Intel Xeon).", "Together these used 7.2 vCPU-hours."]}}